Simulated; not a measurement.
{"formula": "Y2ZnS4", "space_group": "Pnma", "property": "point defect", "of": {"defect": "Tm on Y's site", "site": ["Y", "4a", 0, 0, 0]}, "method": {"name": "HSE06 supercell at one k-point, with the atoms held where r²SCAN left them after a search in PBEsol, and corrected for its size, with the 4f electrons of Tm held in the core, as many as Tm³⁺ has", "program": "VASP 6.6.1, with our DFT code for the band gap and the permittivities, and pydefect 0.10.1 for the correction", "known_error": "This sort of defect wasn't checked systematically, but donors' levels deeper than 0.1 eV were 0.3 eV from measured ones on average, and anion vacancies' 0.5 eV; any level at which the 4f shell of Tm gains or loses an electron is missing, and so is any charge that needs one."}, "notes": ["VASP then ran HSE06 on one of the defect's structures and on the perfect cell, with the atoms held. Those are the states that were stable in r²SCAN or might become so, and the hybrid hasn't tested any other charge. The valence-band top is the perfect cell's highest level, moved by r²SCAN's step from its k-point to the true top, and the gap of 3.4 eV is HSE06's by our DFT code.", "The 4f electrons of Tm are held in the core, so any band edge, level or trapping that they would bring is left out.", "An electron that might trap itself beside it wasn't sought. Only the nearest neighbours are listed, so longer bonds may be left out.", "The remaining notes are on the crystal's structure and ground state.", "The gap in r²SCAN is typically 20 to 30% too narrow, by our tests."], "caution": "Some of these results are doubtful; see the notes after them.", "structure": {"cell": {"a": 13.518, "b": 7.892, "c": 6.306}, "sites": [["Y", "4a", 0, 0, 0], ["Y", "4c", 0.2336, 0.25, 0.4947], ["Zn", "4c", 0.4081, 0.25, 0.912], ["S", "4c", 0.0687, 0.25, 0.7414], ["S", "4c", 0.4096, 0.25, 0.2738], ["S", "8d", 0.1679, 0.5158, 0.2463]], "relaxed_in": "r²SCAN", "starting_structure": "a calculated one from the Materials Project"}, "values": {"host_band_gap_eV": 3.38, "stable_charges": [0], "transition_levels": []}, "ground_state": {"method": "r²SCAN", "program": "our DFT code", "energy_above_hull_meV_per_atom": 17, "magnetic_order": "none"}, "notes_on_the_results": {"notes": ["Charges from +2 to −2 were calculated, in a supercell of 56 atoms whose images lie 10.1 Å apart. There, at one mean-value k-point, away from Γ, VASP relaxed 18 defect structures with PBEsol, and then, with r²SCAN, the best at each charge that the defect held. A relaxation stops, often at its first step in the second functional, once it is predicted to gain under 4 meV more in the first or 8 meV in the second, and that gain is counted. One that runs out of steps may have up to 50 meV left. The size correction (after Kumagai and Oba) uses a static permittivity of 11.8 to 14.0 by axis. Of two sites it is on the one that is lowest at a charge of 0, by 0.07 eV in PBEsol. Its other charges were started only there, and on another site its levels may differ.", "The defect is neutral at every Fermi level, with no level found in the gap. No positive state was found to be stable in the gap. No negative state was found to be stable in the gap.", "Counting from the valence-band top, the study from r²SCAN's energies, in the same gap, has no level in the gap.", "At a charge of 0, it has 6 S at 2.69 to 2.72 Å, where Y had 6 S at 2.72 to 2.75 Å.", "HSE06 often makes so wide a gap too narrow, by a few tenths of an eV or, in the widest, by over 2 eV, so levels may lie further from one edge or both than is given, and one just inside the true gap may be missed.", "The remaining notes are on the crystal's structure and ground state.", "Learned potentials relaxed some other structures of this formula and put them higher, and DFT didn't calculate them, so one may still be lower."]}, "run_times": {"this_property": ["Our DFT code, r²SCAN single point (28 atoms, 18 k-points): 12 s on 4 vCPUs (AMD EPYC 9R45).", "Our DFT code, HSE06 single point (28 atoms, 18 k-points): 1.9 min on 32 vCPUs (AMD EPYC).", "Our DFT code, r²SCAN single point with band energies (28 atoms, 32 k-points, bands at 4 k-points): 35 s on 4 vCPUs (Intel Xeon 6975P-C).", "Our DFT code, r²SCAN DFPT Γ-point phonons, permittivity and Born charges with their ground state (28 atoms, 24 k-points, further k-points of its own for the field's response): 6.5 min on 16 vCPUs (AMD EPYC).", "pydefect, finite-size charge corrections, 20 runs: 2 to 4 s each on 4 vCPUs, summing to 47 s.", "Its runs, timed or not, include those on the perfect crystal, and the semilocal search for the defect's structures."]}}